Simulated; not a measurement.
{"material": "YSe on 3C-SiC(110)", "family": "contacts to silicon carbide", "design": {"semiconductor": "3C-SiC", "face": "(110)", "contact": "YSe"}, "name": "YSe on 3C-SiC(110)", "semiconductor": "3C-SiC", "semiconductor_face": "(110)", "contact": "YSe", "contact_structure": "relaxed from COD 1538958", "contact_space_group": "Fm-3m", "spin": "none, so any magnetic order is left out", "terminating_element": null, "segregated_element": null, "method": "Periodic cells of alternating semiconductor and contact, each with two interfaces and its own orientation of the contact, which takes the strain. The learned potential PET-MAD chose each cell's endings and arrangement. Our DFT code then relaxed all but the semiconductor's middle in r²SCAN (PAW, 480 eV). A barrier joins r²SCAN's Fermi level to the bulk's HSE06 band edges through the electrostatic potential in that middle, with spin–orbit coupling in the valence edge. It and the interface energy are means of the cell's two interfaces. The interface energy is against the bulk semiconductor and the strained contact, whose strain energy is the learned potential's, at the chemical potentials given, which are in the middle of any range that is left free, and against the pure element for any added atoms. That with no reservoir has each cell at the potentials that favour it least, of those that the two crystals allow. A relaxation has settled once its forces are under 0.12 eV/Å and the next step promises under 0.03 eV, or once they are under 0.35 eV/Å and two steps have gained under 0.03 eV.", "check_against_measurements": {"summary": "This method failed its comparison with measurements on such contacts. Against 8 published barriers of cleanly laid or reacted contacts on bare 6H-SiC, it was 0.39 eV off (root mean square), and 0.18 eV too high on average. Seven more, on oxygen-covered 3C-SiC, were 0.71 eV too low. Over all 15, the difference between two contacts was 0.51 eV off, which is worse than the 0.41 eV of predicting none, and had the right sign in only 12 of 23 pairs that differ by 0.2 eV or more. Most compounds, and interface energies, are unchecked. The calculated gaps are 0.11 to 0.14 eV under the measured ones in Hara's thesis (Kyoto University). So these values are this method's, and aren't known to be a real contact's.", "properties": {}}, "notes": ["every interface is clean and at 0 K; the search lets the outer 3 to 4 Å of each crystal mix, which for a reactive metal can take up most or all of the contact, as that may be only 11 Å thick", "the search is short and can miss the lowest arrangement, and the barriers have no image lowering or band bending", "the k-mesh is shifted to leave out the zone's centre, so states at a band's very edge aren't sampled; a negative barrier means that the Fermi level lies in the band, and its size is rough", "VASP supplied the band edges' small steps from the k-mesh to the true extrema, and the spin–orbit shift"], "electron_barrier_eV": 0.68, "hole_barrier_eV": 1.54, "hse06_band_gap_eV": 2.22, "interface_energy_J_per_m2": 1.94, "interface_energy_with_no_reservoir_J_per_m2": 2.3, "values_are": "means over the cells", "cells_without_a_result": 0, "barrier_standard_error_eV": 0.19, "barrier_standard_error_is": "from the 0.27 eV by which such a contact's cells usually scatter", "chemical_potentials_against_the_elements_eV": {"Si": -0.36, "C": -0.36, "Y": -2.03, "Se": -2.03}, "cells": [{"contact_face": "(110)", "contact_strains_percent": [6.9, 6.9], "area_angstrom2": 53.6, "formula": "C48Se14Si48Y13", "electron_barrier_eV": 0.86, "hole_barrier_eV": 1.36, "interface_energy_J_per_m2": 1.95, "k_mesh": [4, 4, 1], "largest_force_eV_per_angstrom": 0.116, "relaxation_settled": true, "thickest_mixed_layer_angstrom": 0.0, "contact_atoms": 27, "contact_atoms_over_3.6_angstrom_from_the_semiconductors": 19, "structure_from_the_learned_potential": {"lattice_angstrom": [[6.157, 4.354, 0.0], [-6.157, 4.354, 0.0], [1.527, 2.111, 33.109]], "species": ["Se", "Se", "Y", "Y", "Se", "Se", "Y", "Y", "C", "C", "C", "C", "Si", "Si", "Si", "Si", "C", "C", "Si", "Si", "Si", "Si", "C", "C", "Si", "C", "Si", "C", "Si", "C", "Si", "C", "Si", "C", "Si", "C", "Si", "C", "Si", "C", "Si", "C", "Si", "C", "Si", "C", "Si", "C", "Si", "C", "Si", "C", "Si", "C", "Si", "C", "Si", "C", "Si", "C", "Si", "C", "Si", "C", "Si", "C", "Si", "C", "Si", "C", "Si", "C", "Si", "C", "Si", "C", "Si", "C", "Si", "C", "Si", "C", "Si", "C", "Si", "C", "Si", "C", "C", "C", "Si", "Si", "Si", "Si", "C", "C", "Si", "Si", "C", "C", "C", "C", "Si", "Si", "Y", "Y", "Se", "Se", "Y", "Se", "Se", "Y", "Y", "Se", "Se", "Y", "Y", "Se", "Se", "Y", "Y", "Se", "Se"], "cartesian_positions_angstrom": [[-4.603, 3.302, -12.773], [1.562, 3.301, -12.774], [-1.529, 3.346, -12.7], [4.628, 3.343, -12.687], [-1.512, 1.208, -10.746], [-1.513, 5.556, -10.744], [1.525, 4.271, -10.098], [-4.627, 4.271, -10.098], [-3.118, 3.278, -8.472], [3.039, 3.278, -8.473], [0.038, 7.631, -8.469], [0.038, 3.278, -8.468], [-1.54, 6.687, -8.462], [-1.539, 2.332, -8.463], [1.539, 6.533, -8.342], [1.539, 2.18, -8.342], [-1.54, 5.452, -6.996], [-1.54, 1.098, -6.997], [-3.07, 4.343, -6.952], [3.087, 4.343, -6.953], [6.148, 4.344, -6.951], [-0.01, 4.344, -6.95], [-4.618, 5.393, -6.874], [1.539, 5.393, -6.874], [1.54, 6.538, -5.374], [-0.01, 3.267, -5.392], [-1.539, 6.527, -5.397], [-3.069, 3.267, -5.393], [-1.539, 2.173, -5.397], [3.088, 3.267, -5.393], [1.54, 2.184, -5.374], [-0.009, 7.621, -5.393], [-3.079, 4.354, -3.848], [1.539, 5.442, -3.848], [0.0, 0.0, -3.848], [-1.539, 5.442, -3.848], [0.0, 4.354, -3.848], [-1.539, 1.088, -3.848], [3.079, 4.354, -3.848], [1.539, 1.088, -3.848], [-1.539, 6.531, -2.309], [-3.079, 3.265, -2.309], [1.539, 2.177, -2.309], [0.0, 7.619, -2.309], [1.539, 6.531, -2.309], [0.0, 3.265, -2.309], [-1.539, 2.177, -2.309], [3.079, 3.265, -2.309], [-6.157, 4.354, -0.77], [-1.539, 5.442, -0.77], [3.079, 4.354, -0.77], [1.539, 1.088, -0.77], [-3.079, 4.354, -0.77], [1.539, 5.442, -0.77], [0.0, 4.354, -0.77], [-1.539, 1.088, -0.77], [1.539, 2.177, 0.77], [0.0, 7.619, 0.77], [-1.539, 2.177, 0.77], [3.079, 3.265, 0.77], [-1.539, 6.531, 0.77], [-3.079, 3.265, 0.77], [1.539, 6.531, 0.77], [0.0, 3.265, 0.77], [3.079, 4.354, 2.309], [1.539, 1.088, 2.309], [0.0, 4.354, 2.309], [-1.539, 1.088, 2.309], [-6.157, 4.354, 2.309], [-1.539, 5.442, 2.309], [-3.079, 4.354, 2.309], [1.539, 5.442, 2.309], [-1.539, 2.177, 3.848], [3.079, 3.265, 3.848], [1.539, 6.531, 3.848], [0.0, 3.265, 3.848], [1.539, 2.177, 3.848], [0.0, 7.619, 3.848], [-1.539, 6.531, 3.848], [-3.079, 3.265, 3.848], [-0.0, 4.352, 5.408], [-1.528, 1.09, 5.389], [-3.077, 4.364, 5.375], [1.531, 5.446, 5.388], [3.078, 4.365, 5.374], [-4.628, 5.444, 5.388], [0.0, -0.008, 5.405], [-1.532, 5.446, 5.39], [3.071, 3.215, 6.868], [-3.072, 3.214, 6.871], [1.518, 2.171, 6.951], [-1.52, 2.167, 6.957], [1.535, 6.519, 6.96], [-1.537, 6.521, 6.962], [0.0, 7.619, 6.989], [-0.002, 3.292, 7.002], [-3.072, 4.385, 8.308], [3.074, 4.379, 8.311], [-4.592, 5.429, 8.443], [4.591, 5.427, 8.455], [1.598, 5.459, 8.47], [-1.598, 5.467, 8.478], [0.001, 0.096, 8.509], [-0.001, 4.516, 8.533], [-2.942, 2.104, 10.131], [2.898, 2.095, 10.136], [0.0, 3.37, 10.616], [0.052, 7.743, 10.673], [0.007, 5.596, 12.397], [2.863, 5.423, 12.779], [-2.842, 5.429, 12.782], [-3.052, 3.257, 14.603], [3.062, 3.259, 14.605], [0.007, 3.345, 14.581], [0.01, 7.587, 14.641], [0.012, 1.131, 16.522], [0.013, 5.44, 16.598], [-3.086, 5.436, 16.528], [3.102, 5.438, 16.529], [-3.063, 3.257, 18.429], [3.071, 3.256, 18.428], [0.006, 3.267, 18.521], [0.006, 7.66, 18.512]]}, "structure_relaxed_in_r2scan": {"lattice_angstrom": [[6.157, 4.354, 0.0], [-6.157, 4.354, 0.0], [1.534, 2.135, 33.184]], "species": ["Se", "Se", "Y", "Y", "Se", "Se", "Y", "Y", "C", "C", "C", "C", "Si", "Si", "Si", "Si", "C", "C", "Si", "Si", "Si", "Si", "C", "C", "Si", "C", "Si", "C", "Si", "C", "Si", "C", "Si", "C", "Si", "C", "Si", "C", "Si", "C", "Si", "C", "Si", "C", "Si", "C", "Si", "C", "Si", "C", "Si", "C", "Si", "C", "Si", "C", "Si", "C", "Si", "C", "Si", "C", "Si", "C", "Si", "C", "Si", "C", "Si", "C", "Si", "C", "Si", "C", "Si", "C", "Si", "C", "Si", "C", "Si", "C", "Si", "C", "Si", "C", "Si", "C", "C", "C", "Si", "Si", "Si", "Si", "C", "C", "Si", "Si", "C", "C", "C", "C", "Si", "Si", "Y", "Y", "Se", "Se", "Y", "Se", "Se", "Y", "Y", "Se", "Se", "Y", "Y", "Se", "Se", "Y", "Y", "Se", "Se"], "cartesian_positions_angstrom": [[-4.608, 3.276, -12.783], [1.554, 3.276, -12.783], [-1.53, 3.309, -12.684], [4.628, 3.309, -12.677], [-1.526, 1.17, -10.779], [-1.526, 5.519, -10.779], [1.534, 4.266, -10.114], [-4.62, 4.266, -10.114], [-3.114, 3.281, -8.478], [3.043, 3.282, -8.479], [0.037, 7.635, -8.477], [0.037, 3.281, -8.476], [-1.538, 6.703, -8.444], [-1.538, 2.349, -8.444], [1.54, 6.54, -8.326], [1.54, 2.186, -8.326], [-1.539, 5.458, -6.997], [-1.539, 1.104, -6.997], [-3.071, 4.348, -6.949], [3.086, 4.348, -6.949], [6.151, 4.349, -6.949], [-0.006, 4.349, -6.948], [-4.617, 5.402, -6.867], [1.54, 5.402, -6.867], [1.54, 6.542, -5.366], [-0.007, 3.27, -5.39], [-1.539, 6.533, -5.397], [-3.071, 3.27, -5.39], [-1.539, 2.179, -5.397], [3.086, 3.27, -5.39], [1.54, 2.188, -5.366], [-0.007, 7.624, -5.39], [-3.079, 4.354, -3.848], [1.539, 5.442, -3.848], [0.0, 0.0, -3.848], [-1.539, 5.442, -3.848], [0.0, 4.354, -3.848], [-1.539, 1.088, -3.848], [3.079, 4.354, -3.848], [1.539, 1.088, -3.848], [-1.539, 6.531, -2.309], [-3.079, 3.265, -2.309], [1.539, 2.177, -2.309], [0.0, 7.619, -2.309], [1.539, 6.531, -2.309], [0.0, 3.265, -2.309], [-1.539, 2.177, -2.309], [3.079, 3.265, -2.309], [-6.157, 4.354, -0.77], [-1.539, 5.442, -0.77], [3.079, 4.354, -0.77], [1.539, 1.088, -0.77], [-3.079, 4.354, -0.77], [1.539, 5.442, -0.77], [0.0, 4.354, -0.77], [-1.539, 1.088, -0.77], [1.539, 2.177, 0.77], [0.0, 7.619, 0.77], [-1.539, 2.177, 0.77], [3.079, 3.265, 0.77], [-1.539, 6.531, 0.77], [-3.079, 3.265, 0.77], [1.539, 6.531, 0.77], [0.0, 3.265, 0.77], [3.079, 4.354, 2.309], [1.539, 1.088, 2.309], [0.0, 4.354, 2.309], [-1.539, 1.088, 2.309], [-6.157, 4.354, 2.309], [-1.539, 5.442, 2.309], [-3.079, 4.354, 2.309], [1.539, 5.442, 2.309], [-1.539, 2.177, 3.848], [3.079, 3.265, 3.848], [1.539, 6.531, 3.848], [0.0, 3.265, 3.848], [1.539, 2.177, 3.848], [0.0, 7.619, 3.848], [-1.539, 6.531, 3.848], [-3.079, 3.265, 3.848], [-0.001, 4.354, 5.405], [-1.53, 1.091, 5.39], [-3.076, 4.369, 5.362], [1.532, 5.446, 5.386], [3.077, 4.369, 5.362], [-4.627, 5.443, 5.387], [-0.0, -0.006, 5.404], [-1.532, 5.447, 5.388], [3.074, 3.217, 6.862], [-3.073, 3.217, 6.866], [1.517, 2.176, 6.942], [-1.518, 2.171, 6.951], [1.534, 6.522, 6.948], [-1.534, 6.523, 6.951], [0.001, 7.624, 6.995], [-0.002, 3.297, 7.005], [-3.073, 4.415, 8.259], [3.076, 4.408, 8.261], [-4.593, 5.438, 8.452], [4.59, 5.433, 8.467], [1.597, 5.466, 8.477], [-1.597, 5.476, 8.488], [0.002, 0.105, 8.5], [-0.002, 4.522, 8.521], [-2.971, 2.119, 10.131], [2.905, 2.105, 10.136], [0.003, 3.366, 10.616], [0.082, 7.734, 10.696], [0.01, 5.563, 12.395], [2.892, 5.416, 12.759], [-2.866, 5.424, 12.76], [-3.056, 3.255, 14.582], [3.07, 3.256, 14.587], [0.008, 3.349, 14.589], [0.009, 7.581, 14.628], [0.008, 1.112, 16.533], [0.01, 5.451, 16.609], [-3.073, 5.436, 16.525], [3.092, 5.438, 16.524], [-3.055, 3.255, 18.472], [3.07, 3.256, 18.472], [0.006, 3.259, 18.545], [0.007, 7.649, 18.545]]}}, {"contact_face": "(100)", "contact_strains_percent": [6.9, 0.8], "area_angstrom2": 53.6, "formula": "C49Se16Si51Y15", "electron_barrier_eV": 0.49, "hole_barrier_eV": 1.73, "interface_energy_J_per_m2": 1.93, "k_mesh": [6, 4, 1], "largest_force_eV_per_angstrom": 0.146, "relaxation_settled": true, "thickest_mixed_layer_angstrom": 0.0, "contact_atoms": 31, "contact_atoms_over_3.6_angstrom_from_the_semiconductors": 21, "structure_from_the_learned_potential": {"lattice_angstrom": [[-6.157, 0.0, 0.0], [-3.079, -8.707, 0.0], [0.954, 1.442, 35.998]], "species": ["Y", "Se", "Se", "Se", "Y", "Y", "Se", "Se", "Se", "Y", "Y", "Y", "C", "Si", "C", "Si", "Si", "C", "Si", "Si", "C", "Si", "Si", "C", "Si", "C", "C", "Si", "C", "Si", "C", "Si", "C", "Si", "C", "Si", "C", "Si", "C", "Si", "C", "Si", "C", "Si", "C", "Si", "C", "Si", "C", "Si", "C", "Si", "C", "Si", "C", "Si", "C", "Si", "C", "Si", "C", "Si", "C", "Si", "C", "Si", "C", "Si", "C", "Si", "C", "Si", "C", "Si", "C", "Si", "C", "Si", "C", "Si", "C", "Si", "C", "Si", "C", "Si", "C", "Si", "C", "Si", "C", "Si", "C", "Si", "C", "Si", "C", "C", "Si", "Si", "Si", "C", "C", "Si", "C", "Si", "C", "Si", "Si", "C", "C", "Si", "Se", "Y", "Y", "Y", "Se", "Se", "Se", "Se", "Y", "Y", "Se", "Se", "Y", "Y", "Y", "Y", "Se", "Se", "Se"], "cartesian_positions_angstrom": [[-2.915, -6.111, -14.482], [-2.91, -3.201, -14.325], [-5.999, -0.311, -14.335], [-6.0, -6.118, -14.286], [-5.965, -3.21, -14.269], [-2.935, -0.31, -14.285], [-2.952, -6.095, -11.748], [-5.993, -3.214, -11.483], [-2.935, -0.362, -11.47], [-6.121, -6.15, -10.854], [-6.081, -0.031, -10.534], [-3.101, -3.506, -10.469], [-6.156, -5.466, -8.544], [-1.38, -2.275, -8.513], [-3.082, -5.35, -8.514], [-7.748, -6.468, -8.46], [-4.568, -6.476, -8.457], [-6.114, -1.091, -8.45], [-4.397, -1.948, -8.315], [-6.12, -4.364, -7.02], [-4.655, -7.669, -6.967], [-3.062, -4.348, -6.958], [-3.101, -8.717, -6.951], [-7.738, -7.613, -6.936], [-3.162, -0.052, -6.93], [-1.513, -3.257, -6.92], [-4.585, -3.244, -6.913], [-7.696, -6.522, -5.398], [-6.156, -1.081, -5.384], [-4.628, -6.541, -5.41], [-3.078, -1.101, -5.364], [-4.623, -2.178, -5.373], [-6.153, -5.43, -5.418], [-1.526, -2.173, -5.384], [-3.083, -5.444, -5.398], [-6.157, -4.354, -3.848], [-7.696, -7.619, -3.848], [-3.079, -4.354, -3.848], [-4.618, -7.619, -3.848], [-3.079, 0.0, -3.848], [-4.618, -3.265, -3.848], [0.0, 0.0, -3.848], [-1.539, -3.265, -3.848], [-4.618, -2.177, -2.309], [-6.157, -5.442, -2.309], [-1.539, -2.177, -2.309], [-3.079, -5.442, -2.309], [-4.618, -6.531, -2.309], [-3.079, -1.088, -2.309], [-7.696, -6.531, -2.309], [-6.157, -1.088, -2.309], [-3.079, 0.0, -0.77], [-4.618, -3.265, -0.77], [0.0, 0.0, -0.77], [-1.539, -3.265, -0.77], [-3.079, -4.354, -0.77], [-4.618, -7.619, -0.77], [-6.157, -4.354, -0.77], [-7.696, -7.619, -0.77], [-4.618, -6.531, 0.77], [-3.079, -1.088, 0.77], [-7.696, -6.531, 0.77], [-6.157, -1.088, 0.77], [-1.539, -2.177, 0.77], [-3.079, -5.442, 0.77], [-4.618, -2.177, 0.77], [-6.157, -5.442, 0.77], [-3.079, -4.354, 2.309], [-4.618, -7.619, 2.309], [-6.157, -4.354, 2.309], [-7.696, -7.619, 2.309], [0.0, 0.0, 2.309], [-1.539, -3.265, 2.309], [-3.079, 0.0, 2.309], [-4.618, -3.265, 2.309], [-1.539, -2.177, 3.848], [-3.079, -5.442, 3.848], [-4.618, -2.177, 3.848], [-6.157, -5.442, 3.848], [-7.696, -6.531, 3.848], [-6.157, -1.088, 3.848], [-4.618, -6.531, 3.848], [-3.079, -1.088, 3.848], [0.004, -0.003, 5.392], [-1.534, -3.264, 5.385], [-3.088, -0.004, 5.376], [-4.618, -3.261, 5.406], [-6.155, -4.35, 5.39], [-7.695, -7.622, 5.399], [-3.076, -4.355, 5.385], [-4.624, -7.628, 5.387], [-4.629, -6.511, 6.89], [-3.089, -1.092, 6.893], [-1.554, -2.17, 6.914], [-3.065, -5.475, 6.912], [-7.674, -6.546, 6.952], [-6.17, -5.42, 6.951], [-6.153, -1.096, 6.967], [-4.611, -2.204, 6.993], [-9.201, -8.642, 8.425], [-3.1, -4.361, 8.43], [-4.619, -7.653, 8.457], [-1.615, -3.212, 8.47], [-3.032, -0.096, 8.472], [-4.599, -3.288, 8.508], [-6.188, -4.264, 8.502], [-7.639, -7.647, 8.549], [-4.64, -6.33, 9.712], [-2.299, -1.997, 9.834], [-3.12, -5.438, 9.98], [-6.126, -5.373, 10.019], [-7.677, -6.434, 10.105], [-6.219, -1.048, 10.522], [-4.544, -3.689, 11.025], [-8.392, -7.577, 12.682], [-1.813, -1.818, 12.835], [-5.139, -7.67, 13.062], [-2.177, -4.62, 13.089], [-4.881, -1.756, 13.305], [-8.136, -7.567, 15.82], [-2.029, -4.66, 15.863], [-5.045, -7.547, 15.911], [-1.918, -1.76, 15.867], [-5.094, -4.674, 15.939], [-5.008, -1.793, 16.066], [-8.125, -7.578, 18.744], [-5.042, -4.67, 18.809], [-1.981, -1.772, 18.773], [-1.972, -4.674, 18.708], [-5.048, -1.77, 18.878], [-5.045, -7.575, 18.803]]}, "structure_relaxed_in_r2scan": {"lattice_angstrom": [[-6.157, 0.0, 0.0], [-3.079, -8.707, 0.0], [1.039, 1.692, 35.805]], "species": ["Y", "Se", "Se", "Se", "Y", "Y", "Se", "Se", "Se", "Y", "Y", "Y", "C", "Si", "C", "Si", "Si", "C", "Si", "Si", "C", "Si", "Si", "C", "Si", "C", "C", "Si", "C", "Si", "C", "Si", "C", "Si", "C", "Si", "C", "Si", "C", "Si", "C", "Si", "C", "Si", "C", "Si", "C", "Si", "C", "Si", "C", "Si", "C", "Si", "C", "Si", "C", "Si", "C", "Si", "C", "Si", "C", "Si", "C", "Si", "C", "Si", "C", "Si", "C", "Si", "C", "Si", "C", "Si", "C", "Si", "C", "Si", "C", "Si", "C", "Si", "C", "Si", "C", "Si", "C", "Si", "C", "Si", "C", "Si", "C", "Si", "C", "C", "Si", "Si", "Si", "C", "C", "Si", "C", "Si", "C", "Si", "Si", "C", "C", "Si", "Se", "Y", "Y", "Y", "Se", "Se", "Se", "Se", "Y", "Y", "Se", "Se", "Y", "Y", "Y", "Y", "Se", "Se", "Se"], "cartesian_positions_angstrom": [[-3.098, -6.282, -14.274], [-2.876, -3.424, -14.101], [-6.062, -0.511, -14.133], [-6.142, -6.359, -14.1], [-5.851, -3.439, -14.236], [-3.026, -0.556, -14.179], [-3.111, -6.408, -11.525], [-6.016, -3.429, -11.432], [-2.879, -0.489, -11.321], [-6.234, -6.296, -10.902], [-5.777, -0.559, -10.743], [-3.092, -3.614, -10.447], [-6.165, -5.479, -8.547], [-1.409, -2.275, -8.53], [-3.058, -5.362, -8.501], [-7.728, -6.503, -8.466], [-4.586, -6.297, -8.252], [-6.135, -1.064, -8.489], [-4.387, -1.966, -8.352], [-6.117, -4.346, -7.004], [-4.655, -7.672, -6.987], [-3.053, -4.335, -6.941], [-3.092, -8.725, -6.964], [-7.741, -7.617, -6.926], [-3.178, -0.062, -6.944], [-1.508, -3.25, -6.926], [-4.577, -3.233, -6.923], [-7.7, -6.528, -5.399], [-6.156, -1.077, -5.389], [-4.63, -6.534, -5.392], [-3.076, -1.09, -5.369], [-4.619, -2.175, -5.374], [-6.154, -5.429, -5.42], [-1.525, -2.168, -5.378], [-3.083, -5.439, -5.395], [-6.157, -4.354, -3.848], [-7.696, -7.619, -3.848], [-3.079, -4.354, -3.848], [-4.618, -7.619, -3.848], [-3.079, 0.0, -3.848], [-4.618, -3.265, -3.848], [0.0, 0.0, -3.848], [-1.539, -3.265, -3.848], [-4.618, -2.177, -2.309], [-6.157, -5.442, -2.309], [-1.539, -2.177, -2.309], [-3.079, -5.442, -2.309], [-4.618, -6.531, -2.309], [-3.079, -1.088, -2.309], [-7.696, -6.531, -2.309], [-6.157, -1.088, -2.309], [-3.079, 0.0, -0.77], [-4.618, -3.265, -0.77], [0.0, 0.0, -0.77], [-1.539, -3.265, -0.77], [-3.079, -4.354, -0.77], [-4.618, -7.619, -0.77], [-6.157, -4.354, -0.77], [-7.696, -7.619, -0.77], [-4.618, -6.531, 0.77], [-3.079, -1.088, 0.77], [-7.696, -6.531, 0.77], [-6.157, -1.088, 0.77], [-1.539, -2.177, 0.77], [-3.079, -5.442, 0.77], [-4.618, -2.177, 0.77], [-6.157, -5.442, 0.77], [-3.079, -4.354, 2.309], [-4.618, -7.619, 2.309], [-6.157, -4.354, 2.309], [-7.696, -7.619, 2.309], [0.0, 0.0, 2.309], [-1.539, -3.265, 2.309], [-3.079, 0.0, 2.309], [-4.618, -3.265, 2.309], [-1.539, -2.177, 3.848], [-3.079, -5.442, 3.848], [-4.618, -2.177, 3.848], [-6.157, -5.442, 3.848], [-7.696, -6.531, 3.848], [-6.157, -1.088, 3.848], [-4.618, -6.531, 3.848], [-3.079, -1.088, 3.848], [0.005, -0.0, 5.396], [-1.535, -3.263, 5.382], [-3.089, -0.004, 5.376], [-4.619, -3.262, 5.403], [-6.158, -4.351, 5.394], [-7.694, -7.62, 5.394], [-3.075, -4.355, 5.386], [-4.625, -7.623, 5.388], [-4.63, -6.503, 6.896], [-3.086, -1.091, 6.885], [-1.554, -2.174, 6.916], [-3.064, -5.468, 6.909], [-7.677, -6.546, 6.956], [-6.175, -5.416, 6.952], [-6.156, -1.089, 6.961], [-4.611, -2.196, 6.99], [-9.202, -8.642, 8.428], [-3.104, -4.365, 8.437], [-4.619, -7.646, 8.455], [-1.617, -3.214, 8.475], [-3.036, -0.08, 8.461], [-4.595, -3.27, 8.503], [-6.181, -4.27, 8.519], [-7.645, -7.645, 8.547], [-4.636, -6.321, 9.712], [-2.306, -1.993, 9.826], [-3.118, -5.432, 9.984], [-6.118, -5.374, 10.036], [-7.674, -6.453, 10.141], [-6.246, -1.046, 10.523], [-4.547, -3.712, 11.038], [-8.3, -7.56, 12.72], [-1.849, -1.78, 12.861], [-5.124, -7.642, 13.062], [-2.132, -4.585, 13.091], [-4.854, -1.748, 13.295], [-8.167, -7.529, 15.822], [-2.078, -4.605, 15.861], [-5.166, -7.559, 15.909], [-1.793, -1.738, 15.854], [-5.099, -4.677, 15.935], [-4.78, -1.786, 16.074], [-7.894, -7.666, 18.756], [-4.84, -4.571, 18.787], [-2.253, -1.727, 18.777], [-1.833, -4.684, 18.717], [-5.218, -1.759, 18.819], [-4.886, -7.513, 18.775]]}}], "notes_on_the_results": {"notes": ["the search could add or remove atoms at the chemical potentials given, as if from a reservoir, and the interface energy includes what that gained; had the two crystals been their only source, with pure elements left over, the same cells would give 2.30 J/m², or less if those elements reacted in turn"]}, "run_times": ["structure search with the learned potential PET-MAD, 2 runs (123 to 131 atoms): 754 to 777 s each on 16 vCPUs (AMD EPYC).", "r²SCAN relaxation in our DFT code, 2 runs (123 to 131 atoms): 96 to 280 s each on 16 vCPUs (Intel Xeon).", "r²SCAN single point in our DFT code (123 atoms): 296 s on 16 vCPUs (Intel Xeon).", "r²SCAN single point in our DFT code (131 atoms): 188 s on 16 vCPUs (Intel Xeon)."]}